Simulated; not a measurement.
{"formula": "Na2PbMnBr6", "space_group": "R3", "property": "Bader charges", "method": {"name": "r²SCAN+U+rVV10 (U = 1.7 eV on Mn), with Bader's analysis of the density", "program": "our DFT code", "known_error": "In our tests on over 100 crystals, our DFT code's and VASP's mean charges of an element differed by 0.01 e in the median, and by about 0.3 e at most, in perchlorates, where our DFT code's match a calculation with all the electrons."}, "notes": ["A Bader charge is not an oxidation state: in a salt it's usually smaller, and in an alloy it also counts how the atoms share the space.", "Our own script averages the atoms' charges, and gives any maximum of the density on a bond between two like atoms of a non-metal or metalloid to those atoms.", "The values leave out spin–orbit coupling.", "The remaining notes are on the crystal's structure and ground state.", "In our tests on five chlorides and bromides, the gap in r²SCAN with a U was up to 1.5 eV too narrow.", "With spin–orbit coupling a gap in r²SCAN+U+rVV10 is usually too narrow, so it needn't be nearer the real one than the gap without.", "r²SCAN+U+rVV10 can choose the wrong magnetic order, or give one to a crystal that really has none."], "structure": {"cell": {"a": 7.235, "c": 19.61}, "sites": [["Na", "3a", 0, 0, 0], ["Na", "3a", 0, 0, 0.4922], ["Pb", "3a", 0, 0, 0.1925], ["Mn", "3a", 0, 0, 0.6876], ["Br", "9b", 0.0085, 0.3611, 0.4253], ["Br", "9b", 0.0362, 0.6625, 0.2663]], "relaxed_in": "r²SCAN+U+rVV10 (U = 1.7 eV on Mn)", "starting_structure": "a calculated one from the Alexandria database"}, "values": {"mean_charges_e": {"Na": 0.87, "Pb": 1.21, "Mn": 1.37, "Br": -0.72}, "mean_basin_volumes_Å3": {"Na": 9.5, "Pb": 25.4, "Mn": 12.6, "Br": 39.4}}, "ground_state": {"method": "r²SCAN+U+rVV10", "program": "our DFT code", "energy_above_hull_meV_per_atom": 39, "magnetic_order": "antiferromagnetic"}, "notes_on_the_results": {"notes": ["The remaining notes are on the crystal's structure and ground state.", "The spins lie 7.2 Å or more apart and hardly couple, so they would be paramagnetic at all but the lowest temperatures."]}, "run_times": {"this_property": ["Our DFT code, r²SCAN+U+rVV10 single point with Bader charges (20 atoms, 100 k-points, spin-polarised): 1.9 min on 16 vCPUs (Intel Xeon)."]}}